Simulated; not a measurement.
{"formula": "Zr4GaSn", "space_group": "P4/mcc", "property": "relaxed structure and formation energy", "method": {"name": "r²SCAN", "program": "dft", "known_error": "On alloys and other crystals with few anions or none in our tests, it missed measured formation enthalpies by 0.05 eV per atom and volumes by 1.5% on average. Its competing phases and elements may have used any of our builds. Put on one zero, their energies agreed within 0.13 meV per atom in nine of ten, but about one magnetic run in fifty ended in another state."}, "notes": ["A learned potential took the relaxation's first steps, and DFT finished it. No distortion of lower symmetry was looked for, except any that an order of spins or orbitals brings, so the crystal may be unstable against one.", "The values with spin–orbit coupling rest on a further run, with no atom moved. All the others leave it out.", "The hull is built from a list of measured and predicted phases of these elements, in the same method. Most of those were relaxed by a learned potential and then loosely by DFT, which in a few left the potential's cell as it was.", "In our tests the cohesive energies of 22 transition metals missed by 0.4 eV per atom on average, and a compound carries its elements' errors in proportion.", "The states at the Fermi level are averaged over about 0.1 eV.", "The formation energy is relative to ω-Zr (lower in r²SCAN than its usual form), α-Ga and grey Sn.", "Our list of phases has no other structure of this formula, so none was compared.", "r²SCAN puts grey tin, the reference for Sn, about 0.1 eV per atom too far below white tin, the metal (against the real difference in Mehl et al., arXiv:2010.07168). So a metal's formation energy can be about 0.1 eV too high for each Sn atom, as our fit to measured intermetallics also finds, with a wide scatter. That changes its energy above the hull only where elemental Sn is a competing phase."], "values": {"formation_energy_eV_per_atom": -0.512, "energy_above_hull_meV_per_atom": 46, "cohesive_energy_eV_per_atom": 5.32, "band_gap_eV": 0.0, "states_at_fermi_level_per_eV_per_atom": 0.79, "unenhanced_sommerfeld_coefficient_mJ_per_K2_per_mol_of_atoms": 1.86, "density_g_per_cm3": 7.07, "volume_Å3_per_atom": 21.65, "magnetic_order": "none", "formation_energy_with_spin_orbit_eV_per_atom": -0.514, "band_gap_with_spin_orbit_eV": 0.0, "states_at_fermi_level_with_spin_orbit_per_eV_per_atom": 0.79, "dimensions_of_bonding": 3, "is_polar": false, "nearest_neighbours_Å": {"Ga–Ga": 2.8, "Sn–Sn": 2.8, "Zr–Ga": 2.87}, "neighbours": {"Zr": "2 Ga at 2.87 Å, 11 Zr (1 at 2.94 and 10 at 3.37 to 3.76 Å) and 2 Sn at 3.01 Å", "Ga": "2 Ga at 2.80 Å and 8 Zr at 2.87 Å", "Sn": "2 Sn at 2.80 Å and 8 Zr at 3.01 Å"}, "lowest_mixture_of_other_formulas": [{"formula": "Zr6GaSn2", "space_group": "P-62m", "share_of_atoms": 0.75, "formation_energy_eV_per_atom": -0.568, "structure_is_from": "OQMD"}, {"formula": "Zr2Ga", "space_group": "I4/mcm", "share_of_atoms": 0.25, "formation_energy_eV_per_atom": -0.53, "structure_is_from": "the Materials Project"}], "energy_above_that_mixture_meV_per_atom": 46}, "structure": {"cell": {"a": 6.807, "c": 5.606}, "sites": [["Zr", "8m", 0.144, 0.3389, 0], ["Ga", "2a", 0, 0, 0.25], ["Sn", "2c", 0.5, 0.5, 0.25]], "relaxed_in": "r²SCAN", "before_relaxation": {"source": "a calculated one from the Alexandria database", "space_group": "P4/mcc", "cell": {"a": 6.83, "c": 5.615}, "sites": [["Zr", "8m", 0.1431, 0.3393, 0], ["Ga", "2a", 0, 0, 0.25], ["Sn", "2c", 0.5, 0.5, 0.25]]}}, "notes_on_the_results": {"notes": ["No lower state came from starting with parallel or opposed spins."]}, "run_times": {"relaxation_and_ground_state": ["The learned potential PET-MAD, first guess at the structure, which DFT may not use (12 atoms): 10 s on 4 vCPUs (AMD EPYC).", "r²SCAN single point, 7 runs (12 atoms): from 10 s (128 k-points, light settings) to 20 s (350 k-points) on 4 vCPUs (AMD EPYC), summing to 1.9 min.", "r²SCAN single point, 6 runs (spin-polarised, light settings): from 10 s to 19 s (both of those: 12 atoms, 175 k-points) on 16 vCPUs (AMD EPYC), summing to 77 s.", "r²SCAN relaxation (12 atoms, 144 k-points, 6 steps): 12 s on 16 vCPUs (AMD EPYC).", "r²SCAN single point with band energies (12 atoms, 160 k-points, bands at 90 k-points): 14 s on 16 vCPUs (AMD EPYC).", "r²SCAN single point with density of states (12 atoms, 5×5×5 k-mesh, 10×10×10 k-mesh for the density of states): 11 s on 16 vCPUs (AMD EPYC).", "r²SCAN+SOC single point with density of states (12 atoms, 5×5×5 k-mesh, 10×10×10 k-mesh for the density of states): 35 s on 16 vCPUs (AMD EPYC).", "Together these used 48 vCPU-minutes."]}}